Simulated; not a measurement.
{"formula": "LaPd4Au", "space_group": "F-43m", "property": "electric field gradients and quadrupole couplings", "method": {"name": "r²SCAN", "program": "our DFT code", "known_error": "In our tests on 74 crystals, 83 quadrupole couplings of various elements lay typically 10% from the measured ones, and within 25% four times in five, though small ones can be far off."}, "notes": ["The gradients are for atoms at rest. Vzz is the tensor's principal value of largest size. A coupling is the size of eQVzz/h, for the isotope's tabulated quadrupole moment Q (Stone, IAEA, INDC(NDS)-0833, 2021).", "Spin–orbit coupling is left out, which can move the gradients at and beside Au. In our tests it moved some heavy elements' by next to nothing, and Bi's in Bi₂Se₃ by over half.", "The gradient at Pd is what is left of large parts that cancel. In our repeats of gradients over 0.3 × 10²¹ V/m² that passed our other checks, our DFT code's and VASP's sizes differed by over a quarter at 3 of 36 sites of Pd and 12 of 55 of Pt."], "values": {"sites": {"La": {"Vzz_1e21_V_per_m2": 0.0}, "Pd": {"Vzz_1e21_V_per_m2": -4.8, "asymmetry": 0.0, "Vzz_axis": "along ⟨111⟩", "isotope": "105Pd", "quadrupole_coupling_size_MHz": 76.5, "highest_NQR_line_MHz": 23.0}, "Au": {"Vzz_1e21_V_per_m2": 0.0}}}, "structure": {"cell": {"a": 7.601}, "sites": [["La", "4a", 0, 0, 0], ["Pd", "16e", 0.6244, 0.6244, 0.6244], ["Au", "4c", 0.25, 0.25, 0.25]], "relaxed_in": "r²SCAN", "starting_structure": "a calculated one from the Open Quantum Materials Database"}, "ground_state": {"method": "r²SCAN", "program": "our DFT code", "energy_above_hull_meV_per_atom": 28, "magnetic_order": "none"}, "notes_on_the_results": {"notes": ["Among the atoms of Pd, Vzz lies along 4 different directions.", "By Löwdin's projections, Pd's d orbitals hold 9.31 electrons, and dxy + dx²−y² − (dxz + dyz)/2 − dz² is +0.10, with z along the axis of Vzz. These counts move charge from anions to cations, so they compare only between sites with like neighbours, and to about 0.03 electron. A positive imbalance makes Vzz more positive, but uneven p orbitals, which aren't counted, often outweigh it.", "The remaining notes are on the crystal's structure and ground state.", "The crystal lies 28 meV per atom above another structure of this formula, one built by analogy with a form of LaNi₄Pt, in space group Cmmm."]}, "run_times": {"this_property": ["Our DFT code, r²SCAN single point with electric field gradients, 2 runs (6 atoms): 28 s (15×15×15 k-mesh) and 32 s (12×12×12 k-mesh) on 4 vCPUs (Intel Xeon).", "Our DFT code, r²SCAN single point (6 atoms, 9×9×9 k-mesh): 23 s on 4 vCPUs (Intel Xeon).", "Together these used 5.5 vCPU-minutes."]}}